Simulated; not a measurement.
{"formula": "C5H6S4", "space_group": "C2/c", "property": "spin–orbit splittings at the band edges", "method": {"name": "r²SCAN with spin–orbit coupling", "program": "dft", "known_error": "In our tests on 11 semiconductors with no atom heavier than tellurium, r²SCAN's split-off energies were typically 5% under the measured ones (in Carrier and Wei, arXiv:cond-mat/0403409), while its gaps are usually too narrow, and its spin splittings have had only one test against measurement (Sakano et al., arXiv:1205.3005)."}, "notes": ["The bands, and so the gap, were made self-consistent with spin–orbit coupling, with no atom moved.", "The crystal has an inversion, which with time reversal keeps every level twofold, so no band's spins are split.", "Coordinates of k are in the reciprocal axes of the conventional cell.", "The remaining notes are on the crystal's structure and ground state.", "In a crystal of molecules, the gap in r²SCAN+rVV10 was typically 35 to 45% narrower than by G₀W₀ in our tests."], "values": {"r²SCAN_gap_without_the_coupling_eV": 2.36, "r²SCAN_gap_with_the_coupling_eV": 2.35, "valence_top_at": "zone-boundary point k = (0.5, 0.5, −0.5)", "conduction_bottom_at": "zone-boundary point k = (1, 0, 0)", "valence_spin_splitting_meV": 0, "valence_spin_splitting_coefficient_α_eV_Å": 0, "conduction_spin_splitting_meV": 0, "conduction_spin_splitting_coefficient_α_eV_Å": 0}, "structure": {"cell": {"a": 15.501, "b": 7.52, "c": 13.342, "beta": 96.29}, "sites": [["C", "8f", 0.0016, 0.2322, 0.4477], ["C", "8f", 0.0703, 0.1997, 0.1366], ["C", "8f", 0.1524, 0.4037, 0.5151], ["C", "8f", 0.2222, 0.0204, 0.8864], ["C", "8f", 0.2263, 0.4926, 0.0207], ["H", "8f", 0.0242, 0.2936, 0.9877], ["H", "8f", 0.0487, 0.12, 0.1974], ["H", "8f", 0.0345, 0.1079, 0.4709], ["H", "8f", 0.0981, 0.3237, 0.168], ["H", "8f", 0.1218, 0.1259, 0.1053], ["H", "8f", 0.2569, 0.0802, 0.0445], ["S", "8f", 0.0831, 0.3803, 0.406], ["S", "8f", 0.1305, 0.1369, 0.8567], ["S", "8f", 0.1304, 0.2958, 0.6245], ["S", "8f", 0.2381, 0.3988, 0.7096]], "relaxed_in": "r²SCAN+rVV10", "starting_structure": "a measured one from the Crystallography Open Database"}, "ground_state": {"method": "r²SCAN+rVV10", "program": "dft", "energy_above_hull_meV_per_atom": 136, "magnetic_order": "none"}, "notes_on_the_results": {"notes": ["Without the coupling, neither edge is a threefold level that lies clear of the other bands, so no split-off energy is given.", "The remaining notes are on the crystal's structure and ground state.", "Its volume ends 6% smaller and its cell's c ends 7% shorter than in the measured structure from which it began. The calculation leaves out thermal and zero-point expansion."]}, "run_times": {"this_property": ["r²SCAN single point, 2 runs (60 atoms): 8 s (18 k-points) and 19 s (64 k-points) on 16 vCPUs.", "r²SCAN single point with band energies, 3 runs (60 atoms, 18 k-points): from 7 s (bands at 15 k-points) to 34 s (bands at 50 k-points) on 16 vCPUs, summing to 66 s.", "r²SCAN+SOC single point with band energies (60 atoms, 18 k-points, with a search for the band edges over many further k-points): 39 s on 16 vCPUs (Intel Xeon).", "Together these used 35 vCPU-minutes."]}}